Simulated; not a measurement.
{"material": "amorphous SiO₂/largely crystalline HfO₂ with an oxide layer of 50% Nb and 50% Sc", "family": "dipole layers between amorphous silica and largely crystalline hafnia", "design": {"dopant": "Sc", "codopant": "Nb", "share": 50}, "added_cations_1e14_per_cm2": {"Nb": 3.63, "Sc": 3.63}, "method": "Learned potentials made this structure. NEP89 quenched the two films, and PET-MAD relaxed them, and then, with every mass set to 25 u, melted the middle of the stack at 5000 K, held it at 3200 K for 4.5 ps, cooled it to 1400 K in 9 ps and then to 100 K, and relaxed it. r²SCAN at 500 eV (PAW, Γ point, dipole correction) then relaxed it for up to 12 steps, towards 0.12 eV/Å. Atoms tagged 0 stayed where the potentials put them, and those tagged 2 moved as one body. The undoped stacks' and crystalline oxides' values were calculated beforehand in the DFT code, with the same PAW files. A threshold shift is the vacuum step of a blank, which is the same stack with a layer of HfO₂, less this stack's.", "check_against_measurements": "This method missed its check: for six elements, differences between mean shifts were 0.32 V off, where 0.25 was allowed and predicting no change gives 0.44. That supports a large change's direction, and not its size. The other quantities are unchecked. No measured shift was compared for Nb. Measured with Sc alone, in other stacks: −0.05 V for a whole film of its oxide, with fixed charge taken out (Adachi et al., ECS Transactions 11(4), 157, 2007).", "limits": "There is no silicon channel, gate metal or fixed charge, and the layer was put at the interface by hand. The potentials have no explicit long-range electrostatics. PET-MAD's energies favour large dipoles more than r²SCAN's do, so it probably exaggerates differences between layers. The slab's free faces can set its gap. The melt's height is fixed by an assumed volume for each oxide, which the added thickness mostly repeats.", "note": "This is one small glass. Its step scatters from glass to glass by 0.6 to 1.2 V, depending on the layer, so only the mean of many is a prediction. A state's shares are as the DFT code divides it among the atoms, and another division would give other shares.", "zero_of_the_shifts": "The blank only adds HfO₂ to HfO₂, which should shift nothing, yet its vacuum step lies 0.26 ± 0.05 V from that of the stack with no layer, for an unknown cause. So the zero of these shifts is unsure by about that much, and those from the blank were mostly more negative than the measured ones. This layer's mean shift is negative from the blank and positive from the stack with no layer, so the calculation doesn't show which way it moves a threshold.", "threshold_shift_of_all_cells_V": {"mean": -0.1, "standard_error": 0.065, "cells": 128, "mean_from_the_stack_with_no_layer": 0.164}, "r2SCAN": {"vacuum_step_hafnia_less_silica_eV": -1.76, "slab_gap_eV": 3.365, "highest_filled_state_shares": {"O": 0.94, "Si": 0.04, "Hf": 0.0, "Sc": 0.02, "Nb": 0.0}, "lowest_empty_state_shares": {"O": 0.33, "Si": 0.0, "Hf": 0.06, "Sc": 0.04, "Nb": 0.56}, "threshold_shift_V": 0.176, "largest_force_left_eV_per_angstrom": 0.104, "dopants": {"Nb": {"effective_coordination_number": 5.26, "oxygen_bond_angstrom": 1.947, "share_of_its_oxygens_on_Si": 0.23, "share_of_its_oxygens_on_Hf": 0.68}, "Sc": {"effective_coordination_number": 4.94, "oxygen_bond_angstrom": 2.054, "share_of_its_oxygens_on_Si": 0.26, "share_of_its_oxygens_on_Hf": 0.68}}, "Si_O_Si_bridges": 44, "oxygens_on_one_Si": 8, "O_O_bonds": 0}, "structure_from_the_learned_potentials": {"cell_angstrom": [10.5, 10.5, 29.0], "elements": "O O Si O O O O Si O O O Si O O O Si O Si Si O O O O O O O Si O Si Si O O O Si O O Si O Si O Si O O O O Si O O Si O Si O O O O Si O O Si O O Si Si O O Si Si O Si Si O O O Hf O Hf O Hf Hf Hf Hf Hf O O O O O Hf O O O O O O O Hf O Hf O Hf O Hf O O Hf O Hf O Hf O O O Hf O O O O Hf O O O O O Hf O Hf Hf O O O Hf O Hf O O O O Hf O Hf O O O O O O Sc O O O O O Sc Nb O Nb O O Sc O O O O O O Nb Nb Sc", "tags": "011101100111100111110100110110010101000001100110000011000111101100001101111222121222221211121211222122211122121111222122121211211211111122222121111111111111111111111111", "positions_angstrom": [[8.967, 6.445, 8.162], [9.681, 9.894, 12.771], [7.634, 4.649, 13.158], [5.019, 6.536, 9.924], [9.405, 0.626, 8.049], [1.065, 5.364, 12.055], [9.398, 4.963, 10.357], [9.169, 3.607, 6.294], [5.308, 5.463, 5.335], [2.494, 3.522, 13.376], [7.483, 8.729, 12.401], [7.922, 7.293, 11.8], [2.922, 7.54, 11.073], [7.286, 8.563, 7.926], [1.901, 3.538, 7.576], [1.351, 1.826, 10.8], [8.433, 0.118, 10.6], [1.988, 4.3, 8.976], [9.638, 10.448, 9.488], [2.562, 9.532, 9.521], [4.008, 9.13, 7.415], [3.566, 4.689, 9.108], [6.119, 5.39, 7.767], [0.86, 5.498, 8.836], [4.335, 9.895, 11.261], [5.448, 1.72, 11.448], [3.455, 10.267, 8.411], [7.37, 0.782, 12.969], [2.884, 9.133, 11.053], [6.698, 5.622, 6.216], [3.082, 10.198, 5.253], [0.454, 0.732, 10.001], [2.336, 0.606, 7.587], [8.229, 10.167, 12.163], [7.866, 4.524, 5.868], [0.767, 1.698, 12.319], [9.377, 0.523, 6.422], [7.292, 7.122, 5.86], [1.704, 3.716, 5.973], [3.676, 7.601, 5.12], [1.979, 0.696, 5.992], [1.797, 9.632, 12.106], [5.014, 7.543, 12.585], [3.804, 6.419, 7.3], [4.608, 0.813, 8.933], [2.384, 5.038, 12.947], [8.898, 7.413, 18.706], [8.884, 2.026, 5.969], [8.414, 7.812, 8.837], [9.402, 3.874, 7.879], [4.685, 5.792, 8.491], [0.396, 0.261, 5.844], [9.213, 4.44, 12.866], [1.352, 3.304, 10.113], [2.661, 4.949, 5.41], [9.754, 5.168, 8.784], [0.123, 4.007, 5.611], [7.325, 4.702, 14.747], [6.255, 1.95, 12.829], [3.709, 5.341, 12.066], [7.701, 7.379, 10.215], [7.172, 8.71, 6.292], [9.991, 5.393, 11.81], [2.929, 1.518, 10.828], [8.358, 9.813, 5.923], [4.127, 9.036, 5.799], [3.829, 6.07, 5.717], [2.122, 2.226, 5.416], [4.285, 6.723, 11.416], [4.389, 0.889, 10.602], [5.762, 9.239, 5.626], [9.656, 8.832, 9.178], [6.226, 7.608, 18.767], [5.751, 0.866, 16.222], [5.664, 10.245, 17.919], [3.894, 9.419, 22.346], [0.392, 5.538, 23.826], [2.141, 1.582, 23.449], [2.885, 9.856, 15.902], [7.389, 4.175, 22.356], [5.458, 5.782, 19.518], [2.142, 6.835, 23.454], [9.132, 5.585, 21.874], [7.394, 7.983, 23.88], [9.13, 0.334, 21.862], [0.392, 7.981, 23.876], [3.778, 9.57, 20.244], [0.391, 4.172, 22.351], [1.959, 4.124, 18.363], [3.668, 1.308, 16.56], [7.503, 9.787, 20.186], [5.644, 8.305, 22.065], [9.506, 6.942, 12.123], [2.141, 5.584, 21.87], [0.547, 1.565, 19.981], [0.325, 8.224, 18.126], [7.389, 2.73, 23.878], [7.391, 9.421, 22.346], [9.138, 3.059, 22.062], [9.195, 5.726, 19.722], [9.141, 8.305, 22.062], [0.39, 9.42, 22.347], [7.386, 0.288, 23.82], [4.832, 9.922, 15.154], [7.795, 8.477, 17.142], [0.315, 4.383, 20.294], [9.137, 1.584, 23.448], [5.64, 3.058, 22.064], [2.176, 0.148, 19.683], [5.643, 5.587, 21.872], [3.184, 1.692, 19.172], [8.985, 1.944, 18.615], [9.359, 1.053, 16.582], [6.891, 7.779, 15.646], [3.893, 0.285, 23.819], [2.143, 3.055, 22.059], [0.392, 2.728, 23.871], [9.265, 0.342, 19.787], [5.639, 0.335, 21.86], [3.892, 7.98, 23.876], [1.516, 6.843, 16.837], [2.142, 8.305, 22.062], [7.358, 4.978, 20.092], [5.643, 6.834, 23.458], [3.692, 7.9, 15.991], [3.748, 3.069, 17.907], [5.639, 1.581, 23.449], [7.626, 10.494, 16.261], [1.91, 9.643, 17.828], [0.383, 0.287, 23.818], [5.644, 9.306, 19.566], [6.856, 3.404, 12.551], [2.29, 5.589, 19.812], [9.473, 9.929, 17.984], [0.693, 2.056, 17.177], [7.264, 5.36, 17.212], [7.388, 5.538, 23.836], [9.14, 6.835, 23.458], [3.888, 2.727, 23.878], [3.892, 4.172, 22.353], [2.139, 0.332, 21.866], [4.046, 4.269, 20.061], [3.891, 5.537, 23.828], [3.8, 6.855, 19.863], [0.72, 6.799, 19.488], [4.764, 5.929, 14.992], [5.774, 4.596, 16.115], [10.31, 0.705, 14.952], [4.47, 5.336, 17.678], [5.661, 2.793, 17.129], [8.554, 2.78, 16.008], [3.358, 3.946, 16.002], [3.378, 2.415, 14.646], [3.185, 6.043, 16.075], [9.633, 4.508, 18.089], [0.317, 2.977, 18.704], [5.424, 2.02, 14.263], [0.361, 9.504, 20.124], [5.293, 7.932, 14.513], [2.476, 0.698, 14.367], [1.386, 8.996, 14.793], [9.954, 5.471, 15.306], [2.163, 5.99, 14.342], [7.144, 6.026, 12.454], [9.656, 8.039, 16.375], [0.814, 0.133, 13.444], [8.724, 4.597, 16.303], [0.455, 7.219, 15.076]]}, "structure_after_r2SCAN": {"cell_angstrom": [10.5, 10.5, 29.0], "elements": "O O Si O O O O Si O O O Si O O O Si O Si Si O O O O O O O Si O Si Si O O O Si O O Si O Si O Si O O O O Si O O Si O Si O O O O Si O O Si O O Si Si O O Si Si O Si Si O O O Hf O Hf O Hf Hf Hf Hf Hf O O O O O Hf O O O O O O O Hf O Hf O Hf O Hf O O Hf O Hf O Hf O O O Hf O O O O Hf O O O O O Hf O Hf Hf O O O Hf O Hf O O O O Hf O Hf O O O O O O Sc O O O O O Sc Nb O Nb O O Sc O O O O O O Nb Nb Sc", "tags": "011101100111100111110100110110010101000001100110000011000111101100001101111222121222221211121211222122211122121111222122121211211211111122222121111111111111111111111111", "positions_angstrom": [[8.967, 6.445, 8.162], [9.773, 10.017, 12.985], [7.886, 4.643, 13.079], [5.083, 6.566, 9.868], [9.405, 0.626, 8.049], [1.254, 5.452, 11.926], [9.44, 4.984, 10.364], [9.169, 3.607, 6.294], [5.308, 5.463, 5.335], [2.557, 3.556, 13.292], [7.664, 8.738, 12.488], [8.069, 7.327, 11.8], [3.04, 7.534, 11.129], [7.286, 8.563, 7.926], [1.901, 3.538, 7.576], [1.394, 1.839, 10.755], [8.585, 0.086, 10.663], [1.992, 4.313, 8.966], [9.71, 10.43, 9.467], [2.6, 9.48, 9.504], [4.008, 9.13, 7.415], [3.566, 4.706, 9.121], [6.119, 5.39, 7.767], [0.86, 5.498, 8.836], [4.356, 9.938, 11.268], [5.506, 1.773, 11.416], [3.455, 10.267, 8.411], [7.443, 0.807, 12.94], [2.946, 9.117, 11.029], [6.698, 5.622, 6.216], [3.082, 10.198, 5.253], [0.533, 0.725, 9.945], [2.336, 0.606, 7.587], [8.38, 10.192, 12.233], [7.866, 4.524, 5.868], [0.837, 1.719, 12.277], [9.377, 0.523, 6.422], [7.292, 7.122, 5.86], [1.704, 3.716, 5.973], [3.676, 7.601, 5.12], [1.979, 0.696, 5.992], [1.779, 9.598, 11.991], [5.258, 7.592, 12.447], [3.804, 6.419, 7.3], [4.608, 0.813, 8.933], [2.544, 5.069, 12.846], [9.38, 7.514, 18.478], [8.884, 2.026, 5.969], [8.414, 7.812, 8.837], [9.402, 3.874, 7.879], [4.685, 5.792, 8.491], [0.396, 0.261, 5.844], [9.477, 4.502, 12.851], [1.353, 3.319, 10.095], [2.661, 4.949, 5.41], [9.754, 5.168, 8.784], [0.123, 4.007, 5.611], [7.564, 4.672, 14.66], [6.416, 2.035, 12.724], [3.917, 5.344, 12.033], [7.731, 7.44, 10.242], [7.172, 8.71, 6.292], [10.17, 5.459, 11.743], [2.977, 1.565, 10.796], [8.358, 9.813, 5.923], [4.127, 9.036, 5.799], [3.829, 6.07, 5.717], [2.122, 2.226, 5.416], [4.437, 6.746, 11.378], [4.429, 0.923, 10.594], [5.762, 9.239, 5.626], [9.685, 8.82, 9.138], [6.765, 7.736, 18.468], [6.069, 0.964, 16.092], [6.011, 10.352, 17.791], [4.406, 9.557, 22.152], [0.904, 5.676, 23.632], [2.653, 1.721, 23.256], [3.247, 9.955, 15.676], [7.901, 4.313, 22.162], [6.068, 5.852, 19.093], [2.654, 6.973, 23.26], [9.644, 5.724, 21.68], [7.906, 8.121, 23.687], [9.642, 0.473, 21.669], [0.904, 8.119, 23.683], [4.245, 9.712, 20.059], [0.904, 4.31, 22.158], [2.372, 4.33, 18.183], [3.971, 1.374, 16.354], [7.958, 9.887, 19.995], [6.157, 8.443, 21.871], [9.675, 7.009, 12.037], [2.653, 5.722, 21.677], [0.986, 1.673, 19.789], [0.761, 8.358, 17.91], [7.901, 2.868, 23.685], [7.903, 9.559, 22.152], [9.65, 3.197, 21.868], [9.738, 5.894, 19.562], [9.653, 8.443, 21.868], [0.903, 9.558, 22.154], [7.898, 0.426, 23.626], [5.231, 10.012, 14.982], [8.214, 8.633, 16.939], [0.816, 4.531, 20.114], [9.649, 1.722, 23.254], [6.152, 3.196, 21.871], [2.621, 0.236, 19.488], [6.155, 5.725, 21.679], [3.528, 1.841, 18.998], [9.404, 2.091, 18.485], [9.714, 1.216, 16.502], [7.305, 7.853, 15.494], [4.405, 0.423, 23.625], [2.655, 3.194, 21.866], [0.904, 2.866, 23.678], [9.712, 0.469, 19.619], [6.151, 0.474, 21.667], [4.404, 8.118, 23.683], [1.847, 6.986, 16.638], [2.654, 8.444, 21.868], [7.888, 5.142, 19.903], [6.155, 6.972, 23.265], [4.052, 8.012, 15.794], [4.104, 3.218, 17.782], [6.152, 1.719, 23.255], [7.997, 10.655, 16.136], [2.342, 9.755, 17.636], [0.896, 0.426, 23.625], [6.092, 9.343, 19.394], [7.153, 3.413, 12.372], [2.874, 5.802, 19.602], [9.921, 10.081, 17.833], [1.119, 2.308, 17.007], [7.364, 5.33, 17.191], [7.9, 5.676, 23.642], [9.652, 6.974, 23.264], [4.4, 2.866, 23.685], [4.404, 4.31, 22.159], [2.651, 0.471, 21.672], [4.576, 4.385, 19.744], [4.404, 5.676, 23.634], [4.451, 6.991, 19.645], [1.257, 6.957, 19.298], [5.076, 6.05, 14.774], [5.95, 4.584, 15.841], [10.865, 0.765, 15.053], [4.736, 5.535, 17.426], [5.985, 2.86, 17.011], [8.951, 2.924, 15.864], [3.776, 4.045, 15.809], [3.576, 2.48, 14.504], [3.519, 6.181, 15.888], [9.989, 4.635, 17.947], [0.753, 3.136, 18.564], [5.646, 2.242, 14.17], [0.827, 9.629, 19.952], [5.701, 8.029, 14.339], [2.856, 0.701, 14.056], [1.736, 9.042, 14.631], [10.051, 5.696, 15.262], [2.387, 6.037, 14.216], [7.349, 6.038, 12.459], [10.055, 8.267, 16.17], [1.038, 0.169, 13.394], [8.929, 4.721, 16.263], [0.733, 7.323, 14.887]]}, "run_times": ["melt and quench of 2 cells with the learned potential PET-MAD, 64 runs (168 atoms): 2,104 to 5,550 s each on 4 vCPUs (AMD EPYC, Intel Xeon).", "r²SCAN relaxation, 128 runs (168 atoms): 101 to 1,248 s each on 16 vCPUs (AMD EPYC, Intel Xeon).", "HSE06 single point, 4 runs (168 atoms): 422 to 907 s each on 16 vCPUs (AMD EPYC, Intel Xeon)."]}